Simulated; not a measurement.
{"formula": "ZrIrSn", "space_group": "P-62c", "property": "relaxed structure and ground state", "method": {"name": "r²SCAN+D4", "program": "dft", "in_general": "The crystal is relaxed with density functional theory in a plane-wave PAW code, using r²SCAN+D4, with spin. That is r²SCAN, a meta-GGA functional, with the D4 correction for dispersion forces. DFT starts from a learned potential's guess (PET-MAD or PET-OMat) where that lies near the starting structure, and from the starting structure too where the guess goes far. A few collinear magnetic orders are tried wherever a moment survives, and the relaxation keeps the starting symmetry unless such an order lowers it. All this is at 0 K, for perfectly ordered crystals, without zero-point energy, spin–orbit coupling or a Hubbard U. D4 adds an attraction between pairs of atoms, whose strength goes by their elements, their numbers of neighbours and their estimated charges, and a term for triples. For many elements the pairs' strength can change abruptly with the number of neighbours, which put steps of up to 40 meV per atom in the energies of their measured crystals as we scaled the cells. Such steps turned up with Be, Na, Mg, K, Ca, Cr, Mn, Fe, Co, Ni, Rb, Sr, Tc, Ru, Pd, In, Sn, Cs, Ba, Eu, Re, Os, Tl and Pb, though seldom with some of them. Smaller ones, of up to about 7 meV per atom, also turned up with some of the other elements, most often Mo and W.", "caveats": ["Grey tin, the reference for Sn, really lies about 0.02 eV per atom below white tin, the metal (Mehl et al., arXiv:2010.07168), and r²SCAN makes that 0.13. So a metal's formation energy can be about 0.1 eV too high for each Sn atom, as our fit to measured intermetallics also finds, with a wide scatter. That changes its energy above competing phases only as far as elemental Sn is one of those competing phases."]}, "notes": ["Grey tin, the reference for Sn, really lies about 0.02 eV per atom below white tin, the metal (Mehl et al., arXiv:2010.07168), and r²SCAN makes that 0.13. So a metal's formation energy can be about 0.1 eV too high for each Sn atom, as our fit to measured intermetallics also finds, with a wide scatter. That changes its energy above competing phases only as far as elemental Sn is one of those competing phases.", "The dispersion term of r²SCAN+D4 can change abruptly with an atom's number of neighbours. As we scaled measured crystals' cells, this put steps of up to 7 meV per atom in the energies of some with Sn. We didn't check this crystal or its elements' references for such a step. One could make its cell and energy wrong."], "values": {"volume_Å3_per_atom": 19.07, "density_g_per_cm3": 11.67, "formation_energy_eV_per_atom": -0.841, "band_gap_eV": 0.0, "magnetic_order": "none"}, "structure": {"cell": {"a": 7.328, "c": 7.38}, "sites": [["Zr", "6h", 0.0187, 0.4046, 0.25], ["Ir", "2b", 0, 0, 0.25], ["Ir", "4f", "1/3", "2/3", 0.5383], ["Sn", "6g", 0.7298, 0, 0]], "relaxed_in": "r²SCAN+D4", "starting_structure": "a calculated one from the Materials Project", "before_relaxation": {"space_group": "P-62c", "cell": {"a": 7.352, "c": 7.406}, "sites": [["Zr", "6h", 0.0189, 0.4045, 0.25], ["Ir", "2b", 0, 0, 0.25], ["Ir", "4f", "1/3", "2/3", 0.5385], ["Sn", "6g", 0.7296, 0, 0]]}}, "notes_on_the_results": {"notes": ["Relaxed ZrIrSn: space group P-62c, 18 atoms in the primitive cell, 19.07 Å³ per atom, 11.67 g/cm³", "Neighbours: Zr has 5 Ir (2 at 2.83, 1 at 2.90 and 2 at 3.02 Å), 6 Sn (2 at 3.07, 2 at 3.10 and 2 at 3.22 Å) and 4 Zr (2 at 3.70 and 2 at 3.71 Å). Ir1 has 6 Sn at 2.71 Å and 3 Zr at 2.90 Å. Ir2 has 3 Sn at 2.72 Å, 6 Zr (3 at 2.83 and 3 at 3.02 Å) and 1 Ir at 3.13 Å. Sn has 4 Ir (2 at 2.71 and 2 at 2.72 Å) and 6 Zr (2 at 3.07, 2 at 3.10 and 2 at 3.22 Å). The shortest Sn–Sn distance is 3.43 Å.", "Formation energy: −0.841 eV per atom, from ω-Zr (space group P6/mmm; r²SCAN+D4 puts this form 13 meV per atom lower than hcp Zr), fcc Ir (space group Fm-3m) and grey Sn (space group Fd-3m).", "Magnetism: no moments. No lower state came from starting with parallel spins.", "Band gap (r²SCAN+D4): none, so it is a metal. The density of states at the Fermi level, averaged over about 0.1 eV, is 0.42 per eV per atom."]}, "run_times": {"this_calculation": ["The learned potential PET-MAD, first guess at the structure, which DFT may not use (18 atoms): 11 s on 4 vCPUs (AMD EPYC).", "r²SCAN+D4 single point, 4 runs (18 atoms): from 20 s (5×5×5 k-mesh, light settings) to 39 s (5×5×5 k-mesh, spin-polarised, light settings) on 4 vCPUs (AMD EPYC), summing to 2.1 min.", "r²SCAN+D4 single point (18 atoms, 7×7×7 k-mesh): 16 s on 16 vCPUs (AMD EPYC).", "r²SCAN+D4 relaxation (18 atoms, 5×5×5 k-mesh, 6 steps): 19 s on 16 vCPUs (AMD EPYC).", "r²SCAN+D4 single point with band energies (18 atoms, 162 k-points, bands at 80 k-points): 41 s on 16 vCPUs (Intel Xeon).", "Together these used 29 vCPU-minutes."]}}